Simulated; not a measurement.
{"formula": "Mg9Si5", "space_group": "R-3c", "property": "elastic stiffness", "method": {"name": "r²SCAN, from the stresses under strains of about 1% with the atoms relaxed, at 0 K", "program": "dft", "known_error": "In our tests of r²SCAN on semiconductors and insulators without moments, the bulk modulus was typically 6% from the measured one (167 crystals), and the shear modulus 4%, mostly too high (57). The strained cells have tetrahedra with Blöchl's correction."}, "notes": ["The constants are the independent ones, in Voigt's notation, with x along a and y in the plane of a and b.", "The first three moduli are a polycrystal's, as Hill's means of Reuss's and Voigt's bounds, and they give the sound speeds and the Debye temperature. The hydrostatic bulk modulus is a single crystal's, in the limit of zero pressure. The minimum conductivity is Cahill's estimate of what vibrations alone would carry in the same solid fully disordered, at high temperature, and isn't the crystal's.", "An elastically stable crystal can still have unstable vibrations."], "caution": "The crystal's structure or ground state is in some doubt; see the notes after the results.", "values": {"bulk_modulus_GPa": 62.2, "shear_modulus_GPa": 42.8, "young_modulus_GPa": 105, "poisson_ratio": 0.22, "elastically_stable": true, "elastic_constants_GPa": {"C11": 139, "C12": 31.6, "C13": 19.5, "C33": 140, "C44": 28.4, "C14": 3.0}, "density_g_per_cm3": 2.2, "hydrostatic_bulk_modulus_GPa": 62.1, "bulk_modulus_bounds_GPa": [62.1, 62.3], "shear_modulus_bounds_GPa": [40.3, 45.4], "universal_anisotropy_index": 0.63, "bulk_over_shear_modulus": 1.45, "young_moduli_along_x_y_z_GPa": [130, 130, 136], "linear_compressibilities_along_x_y_z_per_TPa": [5.2, 5.2, 5.68], "longitudinal_sound_speed_km_per_s": 7.37, "transverse_sound_speed_km_per_s": 4.41, "mean_sound_speed_km_per_s": 4.88, "debye_temperature_K": 541, "minimum_lattice_thermal_conductivity_W_per_m_K": 1.2}, "structure": {"cell": {"a": 7.145, "c": 36.823}, "sites": [["Mg", "18e", 0.3991, 0, 0.25], ["Mg", "36f", 0.0115, 0.2611, 0.6944], ["Si", "6a", 0, 0, 0.25], ["Si", "12c", 0, 0, 0.0333], ["Si", "12c", 0, 0, 0.1368]], "relaxed_in": "r²SCAN", "starting_structure": "a calculated one from the Open Quantum Materials Database"}, "ground_state": {"method": "r²SCAN", "program": "dft", "energy_above_hull_meV_per_atom": 68, "magnetic_order": "none"}, "notes_on_the_results": {"notes": ["The remaining notes are on the crystal's structure and ground state.", "In r²SCAN, a gap as narrow as this crystal's is often half the real one, or less."]}, "run_times": {"this_property": ["r²SCAN relaxation in a fixed cell for the elastic constants, 4 runs (28 atoms, 10×10×10 k-mesh): from 71 s (3 steps) to 1.7 min (4 steps) on 16 vCPUs (AMD EPYC), summing to 5.8 min."]}}